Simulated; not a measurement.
{"formula": "Sr3In2P4", "space_group": "Pnnm", "property": "point defect", "of": {"defect": "In on Sr's site", "site": ["Sr", "2a", 0, 0, 0]}, "method": {"name": "DD-RSH-CAM supercell at one k-point, with the atoms held where r²SCAN+rVV10 left them after a search in PBEsol, and corrected for its size", "program": "VASP 6.6.1, with our DFT code for the band gap and the permittivities, and pydefect 0.10.1 for the correction"}, "notes": ["Charges from +1 to −1 were calculated, in a supercell of 72 atoms whose images lie 11.0 Å apart. There, at one mean-value k-point, away from Γ, VASP relaxed twelve defect structures with PBEsol, and then, with r²SCAN+rVV10, the best at each charge that the defect held. A relaxation stops, often at its first step in the second functional, once it is predicted to gain under 4 meV more in the first or 8 meV in the second, and that gain is counted. One that runs out of steps may have up to 50 meV left. The size correction (after Kumagai and Oba) uses a static permittivity of 14.8 to 17.5 by axis. Of two sites it is on the one that is lowest at a charge of +1, by 0.38 eV in PBEsol. Its other charges were started only there, and on another site its levels may differ.", "VASP then ran DD-RSH-CAM on four of the defect's structures and on the perfect cell, with the atoms held. Those are the states that were stable in r²SCAN or might become so, and the hybrid hasn't tested any other charge. The valence-band top is the perfect cell's highest level, moved by r²SCAN's step from its k-point to the true top, and the gap of 1.4 eV is DD-RSH-CAM's by our DFT code. DD-RSH-CAM's share of exact exchange falls from 100% at short range to 12% at long range, which is the inverse of the crystal's electronic permittivity, and is half way between at 0.4 Å.", "Only the nearest neighbours are listed, so longer bonds may be left out."], "caution": "Some of these results are doubtful; see the notes after them.", "structure": {"cell": {"a": 6.849, "b": 16.289, "c": 4.297}, "sites": [["Sr", "2a", 0, 0, 0], ["Sr", "4g", 0.2883, 0.1985, 0], ["In", "4g", 0.1341, 0.4146, 0], ["P", "4g", 0.2388, 0.5676, 0], ["P", "4g", 0.2453, 0.8339, 0]], "relaxed_in": "r²SCAN+rVV10", "starting_structure": "a calculated one from the Materials Project"}, "values": {"host_band_gap_eV": 1.43, "stable_charges": [1, 0, -1], "further_charges_may_be_stable": true, "transition_levels": [{"charges": "+1/0", "above_valence_band_eV": 1.07, "below_conduction_band_eV": 0.37}, {"charges": "0/-1", "above_valence_band_eV": 1.26, "below_conduction_band_eV": 0.18}]}, "ground_state": {"method": "r²SCAN+rVV10", "program": "our DFT code", "energy_above_hull_meV_per_atom": 0, "magnetic_order": "none"}, "notes_on_the_results": {"notes": ["As the Fermi level rises through the gap, the defect's charge seems to go from +1 to 0, then −1. (+1/0) lies 1.07 eV above the valence-band top and 0.37 eV below the conduction-band bottom. (0/−1) lies 1.26 eV above the valence-band top and 0.18 eV below the conduction-band bottom.", "Counting from the valence-band top, the study from r²SCAN+rVV10's energies, in HSE06's gap of 1.3 eV, has (+1/0) at 0.84 eV; (0/−1) unsettled at 1.29 eV. That puts (+1/0) 0.49 eV below HSE06's conduction-band bottom. That study's energy at a charge of 0 isn't plain r²SCAN's, whose self-interaction tends to spread a carrier. The trapped electron's energy is taken from its orbital, as calculated in the same structure without that carrier. Not all of that study's levels are settled.", "At a charge of +1, it has 6 P at 2.81 to 3.06 Å and 4 In at 3.58 Å, where Sr had 6 P at 3.01 to 3.18 Å and 4 In at 3.58 Å. At a charge of 0, with one unpaired electron and 41% of the atoms' spin on one In, it has 6 P at 2.89 to 3.14 Å and 4 In at 3.57 Å, where Sr had 6 P at 3.01 to 3.18 Å and 4 In at 3.58 Å. At a charge of −1, it has 6 P at 2.98 to 3.21 Å, 4 In at 3.56 Å and 2 Sr at 3.59 Å, where Sr had 6 P at 3.01 to 3.18 Å, 4 In at 3.58 Å and 1 Sr at 3.79 Å.", "With self-interaction taken out, the study in r²SCAN traps an electron 0.49 eV from the conduction-band bottom, at a charge of 0. Methods can differ by half an eV or more on such a carrier, even on one structure.", "The study in r²SCAN has these doubts, which the hybrid hasn't tested. A separate search, for the crystal's doping limits, found this defect lower, with a formation energy at the valence-band top of 2.29 eV at a charge of −1, though perhaps on another site. So a stable charge or a level may be missing or wrong here.", "The charge 0 is stable by only 0.09 eV, which is within this method's error, so it may not be stable at all.", "The remaining notes are on the crystal's structure and ground state.", "Learned potentials relaxed some other structures of this formula and put them higher, and DFT didn't calculate them, so one may still be lower.", "At its size, the gap in r²SCAN+rVV10 is typically 20 to 40% too narrow, by our tests, and can be under half the real one."], "on_the_method": {"known_error": "This sort of defect wasn't checked systematically, but donors' levels deeper than 0.1 eV were 0.4 eV from measured ones on average, and anion vacancies' 0.2 eV."}}, "run_times": {"this_property": ["Our DFT code, r²SCAN DFPT permittivity and Born charges with their ground state (18 atoms, 48 k-points, 234-point k-mesh for the density and further k-points of its own for the field's response): 2.6 min on 16 vCPUs (AMD EPYC).", "Our DFT code, RPA@r²SCAN dielectric matrix at one q-point with its ground state (18 atoms, 2 k-points, 2,000 empty bands, 150 eV screening cutoff): 87 s on 16 vCPUs (AMD EPYC).", "Our DFT code, DD-RSH-CAM single point (18 atoms, 30 k-points): 1.7 min on 32 vCPUs (AMD EPYC).", "Our DFT code, DD-RSH-CAM's screened stand-in single point with band energies (18 atoms, 30 k-points, bands at 1 k-point): 2.1 min on 32 vCPUs (AMD EPYC).", "Our DFT code, r²SCAN single point, 2 runs (18 atoms): 14 s (24 k-points) and 25 s (84 k-points) on 4 vCPUs (AMD EPYC).", "Our DFT code, r²SCAN single point with band energies (18 atoms, 24 k-points, bands at 44 k-points): 10 s on 16 vCPUs (AMD EPYC).", "Our DFT code, r²SCAN single point with band energies (18 atoms, 24 k-points, bands at 4 k-points): 10 s on 4 vCPUs (AMD EPYC).", "Our DFT code, HSE06 single point (18 atoms, 30 k-points): 86 s on 32 vCPUs (AMD EPYC).", "Our DFT code, r²SCAN single point with band energies (18 atoms, 64 k-points, bands at 4 k-points): 21 s on 4 vCPUs (AMD EPYC).", "Our DFT code, r²SCAN DFPT Γ-point phonons, permittivity and Born charges with their ground state (18 atoms, 48 k-points, 234-point k-mesh for the density and further k-points of its own for the field's response): 3.0 min on 16 vCPUs (AMD EPYC).", "pydefect, finite-size charge corrections, 19 runs: 2 to 4 s each on 4 vCPUs (AMD EPYC), summing to 50 s.", "Its runs, timed or not, include those on the perfect crystal, and the semilocal search for the defect's structures."]}}